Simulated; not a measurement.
{"formula": "Rb2PuI4Cl2", "space_group": "P-1", "property": "band gap", "method": {"name": "HSE06, without phonons or spin–orbit coupling", "program": "dft", "known_error": "We have no test on such magnets, and in our tests on four magnetic dioxides of actinides HSE06 missed the measured gap by 0.3 eV on average."}, "notes": ["Whether the gap is direct is judged in the zone of the magnetic cell, which is twice as large as the crystal's primitive cell and folds its bands.", "Spin–orbit coupling, which is left out, splits a partly filled f shell, and may change this gap markedly.", "The remaining notes are on the crystal's structure and ground state.", "A partly filled 5f shell has several states in r²SCAN, and a calculation can end in one that is up to 0.1 eV per atom above the lowest, with another gap and another ranking of the magnetic orders. An order of the 5f electrons can distort a crystal far more here than it really does: in our tests it strained a cubic one by 3.5%.", "r²SCAN puts the filled 5f levels of plutonium too high and the empty ones too low, so the real gap may be much wider than r²SCAN's, as it was by 1.5 to 2 eV in our tests of three dioxides.", "r²SCAN+rVV10 can choose the wrong magnetic order, or give one to a crystal that really has none."], "caution": "The crystal's structure or ground state is in some doubt; see the notes after the results.", "values": {"band_gap_eV": 1.49, "gap_type": "indirect, but nearly direct", "least_direct_gap_eV": 1.51, "band_gap_with_spin_orbit_eV": null}, "structure": {"cell": {"a": 6.668, "b": 7.651, "c": 7.706, "alpha": 64.21, "beta": 81.28, "gamma": 84.57}, "sites": [["Rb", "2i", 0.3031, 0.3086, 0.3695], ["Pu", "1a", 0, 0, 0], ["I", "2i", 0.2139, 0.8147, 0.3564], ["I", "2i", 0.2248, 0.3635, 0.8762], ["Cl", "2i", 0.2931, 0.8886, 0.807]], "relaxed_in": "r²SCAN+rVV10", "starting_structure": "a calculated one from the Alexandria database"}, "ground_state": {"method": "r²SCAN+rVV10", "program": "dft", "energy_above_hull_meV_per_atom": 45, "band_gap_eV": 0.66, "band_gap_with_spin_orbit_eV": 0.71, "magnetic_order": "antiferromagnetic"}, "notes_on_the_results": {"notes": ["HSE06 with spin–orbit coupling isn't set up here for magnets. The change that the coupling makes in r²SCAN+rVV10 would leave a gap of 1.53 eV, but what it does to this partly filled shell there needn't hold in HSE06.", "The remaining notes are on the crystal's structure and ground state.", "The crystal's relaxation began in space group C2/m with 9 atoms in the primitive cell, and didn't keep that symmetry.", "The ground state's moments on plutonium are the spins alone, without the orbital moments that spin–orbit coupling brings. The real moments on plutonium, and their order, may be quite different, or they may vanish."]}, "run_times": {"this_property": ["HSE06 single point with band energies, 2 runs (18 atoms, 12 k-points, bands at 6 k-points, spin-polarised): 24 to 37 min each on 32 vCPUs (Intel Xeon).", "PBEsol+U single point, 2 runs (18 atoms, 4 k-points, spin-polarised): 46 s to 4.6 min each on 4 vCPUs (Intel Xeon).", "PBEsol+U search for the lowest filling of the orbitals (18 atoms, 4 k-points, spin-polarised, light settings): 13 min on 4 vCPUs (Intel Xeon).", "Together these used 34 vCPU-hours."]}}